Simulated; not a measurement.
{"formula": "Li4Fe2O5", "space_group": "Cmmm", "property": "altermagnetism and spin splitting", "method": {"name": "r²SCAN+U (U = 2.5 eV on Fe)", "program": "dft", "known_error": "Its classing of a given order agreed with a second analysis for all 137 antiferromagnets in our tests, so it is as sure as the calculated order and structure."}, "notes": ["In the calculated order, spins are opposed in half of the Fe–Fe pairs at 3.05 Å and in all at 3.94 Å. The real crystal's pattern can be another.", "The remaining notes are on the crystal's structure and ground state.", "In our tests on oxides, the gap in r²SCAN with a U missed measured ones by 0.5 eV on average, and was about as often too wide as too narrow.", "r²SCAN+U can choose the wrong magnetic order, or give one to a crystal that really has none."], "values": {"is_altermagnet": false, "largest_spin_moment_within_a_sphere_μB": 3.9}, "structure": {"cell": {"a": 4.028, "b": 12.453, "c": 4.037}, "sites": [["Li", "2a", 0, 0, 0], ["Li", "2c", 0.5, 0, 0.5], ["Li", "4i", 0, 0.3137, 0], ["Fe", "4j", 0, 0.1582, 0.5], ["O", "2d", 0, 0, 0.5], ["O", "4i", 0, 0.1557, 0], ["O", "4j", 0, 0.3305, 0.5]], "relaxed_in": "r²SCAN+U (U = 2.5 eV on Fe)", "starting_structure": "a calculated one from the Open Quantum Materials Database"}, "ground_state": {"method": "r²SCAN+U", "program": "dft", "energy_above_hull_meV_per_atom": 26, "magnetic_order": "antiferromagnetic"}, "notes_on_the_results": {"notes": ["It isn't an altermagnet, since a translation takes one spin's atoms to the other's, which makes the two spins' bands the same at every k-point. None of the orders that were searched is one."]}}